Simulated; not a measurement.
{"material": "amorphous Si₆₀H₃₁C₉ at 2.313 g/cm³", "family": "covalent amorphous films", "design": {"base": "Si", "second": "H", "second_percent": 31, "third": "C", "third_percent": 9, "fourth": null, "fourth_percent": 0, "packing": 105}, "nominal_atomic_percent": {"C": 9.0, "H": 31.0, "Si": 60.0}, "method": "Learned potentials (NEPs) cooled 6 melts of about 129 atoms (starting temperature 2800 to 3300 K) at 6.4 to 25 K/ps, at the design's density. Of several coolings of each, the amorphous one of lowest energy was annealed by the learned potential PET-MAD. The amorphous ones were 6 from NEP89. r²SCAN+rVV10 then relaxed each glass's atoms at 0 K. Springs hindered gas molecules from forming while it was hot, and where there is Si they also hinder any O from bonding to C or H. The density is an input. So fast a quench leaves far more dangling bonds than a real film has, and the composition may really crystallise or unmix. VASP then calculated the cells in r²SCAN+rVV10 at one k-point, without spin. A cell counts as relaxed if no force is over 0.15 eV/Å. A learned potential proposes how the ions follow a strain or a field, and directions in which it slides are pinned. That can leave one cell's modulus a fifth too high. The moduli are Voigt's averages, an upper bound. Neighbours are counted within 0.4 Å of the sum of their covalent radii but not across four-membered rings, and their means are over the atoms other than hydrogen. The mean bond length averages each kind of bond's median, and leaves out bonds to hydrogen. The formation energy is from the elements' crystals and molecules, whose runs had their own cutoff and k-meshes, with no correction. The electrons' responses are plain r²SCAN's. The spectrum is of independent electrons on a finer mesh, with the empty bands raised by HSE06's shift. The index is at 633 nm, from ε∞ in a finite field, with that spectrum's dispersion. A defect's absorption can pull a cell's index below √ε∞.", "check_against_measurements": {"summary": "Against measurements on deposited films, at their measured densities, this method's mean error, and its root-mean-square error in a change, were: Young's modulus 15% high and 31% (9 cases, and 4 with no value); index 31% high and 76% (10 cases, and 7 with no value); dielectric constant κ 4% low and 23% (13 cases, and 1 with no value). Over amorphous materials of all sorts, they were 1% high and 2% for 50 bond lengths, and 1% high and 13% for 53 coordination numbers. The index did no better than predicting no change. No formation energy or thermal conductivity was compared.", "properties": {"Young's modulus": {"bar": "missed, with an error in a change of 31%, against a bar of 22% and 143% for predicting no change", "least_change_taken_as_resolved": "37%"}, "dielectric constant κ": {"bar": "missed, with an error in a change of 23%, against a bar of 15% and 40% for predicting no change", "least_change_taken_as_resolved": "27%"}, "mean bond length": {"bar": "missed, with an error in a change of 2.7% among films, against a bar of 2% and 22% for predicting no change", "least_change_taken_as_resolved": "4%"}, "mean coordination number": {"bar": "missed, with an error in a change of 13% (15% among films), against a bar of 10% and 69% for predicting no change", "least_change_taken_as_resolved": "17%"}}, "failed": {"refractive index": "an error in a change of 76%, against a bar of 3.5% and 18% for predicting no change"}}, "caution": "Some of these results are doubtful; see the notes after them.", "density_g_per_cm3": {"mean": 2.313, "standard_error": 0.0, "cells": 6}, "youngs_modulus_gpa": {"mean": 100.79, "standard_error": 2.619, "cells": 6}, "mean_coordination": {"mean": 4.047, "standard_error": 0.018, "cells": 6}, "mean_bond_length_angstrom": {"mean": 2.268, "standard_error": 0.005, "cells": 6}, "formation_energy_ev_per_atom": {"mean": 0.188, "standard_error": 0.004, "cells": 6}, "pressure_gpa": {"mean": 6.616, "standard_error": 0.327, "cells": 6}, "reuss_lower_bound_on_youngs_modulus_gpa": 98.213, "neighbours": {"C": {"C": {"number": 0.629, "median_distance_angstrom": 1.511}, "H": {"number": 2.186, "median_distance_angstrom": 1.091}, "Si": {"number": 1.157, "median_distance_angstrom": 1.875}}, "H": {"C": {"number": 0.638, "median_distance_angstrom": 1.091}, "Si": {"number": 0.383, "median_distance_angstrom": 1.488}}, "Si": {"C": {"number": 0.174, "median_distance_angstrom": 1.875}, "H": {"number": 0.198, "median_distance_angstrom": 1.488}, "Si": {"number": 3.686, "median_distance_angstrom": 2.325}}}, "notes_on_the_results": {"known_limit": "A later test found that the cells of amorphous Si₆₀H₃₁C₉ at 2.313 g/cm³ (a packing of 105) have partly unmixed. On average, Si is 94% of the atoms in a cell's richer half and 39% in the other, where a random mix would give about 67% and 53%. The means over the cells may therefore depend on their size, and needn't be a uniform film's. ", "remarks": ["Cell 1 gave no response to a field. Its ε∞ was very uneven or far too large, as a level in the gap can make it, and is left out.", "Cell 2 gave no response to a field. Its gap in r²SCAN is under 0.25 eV, which is too narrow for a finite field.", "Cell 3 gave no response to a field. Its ε∞ was very uneven or far too large, as a level in the gap can make it, and is left out.", "Cell 4 gave no response to a field. Its gap in r²SCAN is under 0.25 eV, which is too narrow for a finite field.", "The cells together hold free molecules, which a real film might lose: 2 C2H6, 1 C3H8, 2 CH4.", "HSE06's highest filled and lowest empty levels at Γ, which may be a defect's, lie 0.51, 0.32, 0.18, 0.42 eV apart in the cells. It puts the six levels on each side of the gap 0.32 eV further apart, on average, than r²SCAN does."]}, "run_times": ["melt and quenches on learned NEPs in LAMMPS, and an anneal on PET-MAD-S 1.6, 6 runs (128 to 130 atoms): 6,577 to 6,956 s each on 4 vCPUs (AMD EPYC).", "r²SCAN+rVV10 relaxation in VASP, 6 runs (128 to 130 atoms): 428 to 1,725 s each on 16 vCPUs (AMD EPYC, Intel Xeon).", "r²SCAN response to a field in VASP, 2 runs (129 to 130 atoms): 2,875 to 3,075 s each on 16 vCPUs (AMD EPYC).", "r²SCAN+rVV10 force constants in VASP, 2 runs (129 to 130 atoms): 838 to 1,275 s each on 16 vCPUs (AMD EPYC).", "r²SCAN+rVV10 elastic constants in VASP, 6 runs (128 to 130 atoms): 1,394 to 1,914 s each on 16 vCPUs (AMD EPYC, Intel Xeon).", "HSE06 levels in VASP, 4 runs (128 to 130 atoms): 100 to 210 s each on 16 vCPUs (AMD EPYC, Intel Xeon).", "r²SCAN optical spectrum in VASP, 4 runs (128 to 130 atoms): 522 to 1,181 s each on 16 vCPUs (AMD EPYC, Intel Xeon).", "r²SCAN response to a field in VASP, with no result, 2 runs: 70 to 91 s each on 16 vCPUs (AMD EPYC, Intel Xeon)."]}